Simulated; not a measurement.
{"formula": "Nb9PdAs7", "space_group": "P-6", "property": "relaxed structure and formation energy", "method": {"name": "r²SCAN", "program": "dft", "known_error": "On compounds other than oxides and halides in our tests, it missed measured formation enthalpies by 0.06 eV per atom and volumes by 1.6% on average. Its competing phases and elements may have used any of our builds. Put on one zero, their energies agreed within 0.13 meV per atom in nine of ten, but about one magnetic run in fifty ended in another state."}, "notes": ["A learned potential took the relaxation's first steps, and DFT finished it. No distortion of lower symmetry was looked for, except any that an order of spins or orbitals brings, so the crystal may be unstable against one.", "The hull is built from a list of measured and predicted phases of these elements, in the same method. Most of those were relaxed by a learned potential and then loosely by DFT, which in a few left the potential's cell as it was.", "In our tests the cohesive energies of 22 transition metals missed by 0.4 eV per atom on average, and a compound carries its elements' errors in proportion.", "The states at the Fermi level are averaged over about 0.1 eV.", "A label such as Nb1 counts that element's sites, in the structure's order.", "The formation energy is relative to bcc Nb, fcc Pd (ferromagnetic in r²SCAN, unlike the real metal; the moments lower that metal by about 10 meV per Pd atom) and black As (not its usual form).", "Our list of phases has no other structure of this formula, so none was compared."], "structure": {"cell": {"a": 16.726, "c": 3.569}, "sites": [["Nb", "3j", 0.018, 0.4681, 0], ["Nb", "3j", 0.2064, 0.6707, 0], ["Nb", "3j", 0.3624, 0.34, 0], ["Nb", "3j", 0.4056, 0.1601, 0], ["Nb", "3j", 0.5782, 0.3786, 0], ["Nb", "3k", 0.0084, 0.3124, 0.5], ["Nb", "3k", 0.046, 0.1335, 0.5], ["Nb", "3k", 0.1312, 0.7787, 0.5], ["Nb", "3k", 0.2612, 0.1716, 0.5], ["Pd", "3k", 0.18, 0.5181, 0.5], ["As", "1a", 0, 0, 0], ["As", "1d", "1/3", "2/3", 0.5], ["As", "1f", "2/3", "1/3", 0.5], ["As", "3j", 0.0433, 0.8232, 0], ["As", "3j", 0.1396, 0.4005, 0], ["As", "3j", 0.2188, 0.0396, 0], ["As", "3k", 0.0706, 0.5986, 0.5], ["As", "3k", 0.4471, 0.2918, 0.5], ["As", "3k", 0.4902, 0.1122, 0.5]], "relaxed_in": "r²SCAN", "before_relaxation": {"source": "a measured one from the Crystallography Open Database", "space_group": "P-6", "cell": {"a": 16.696, "c": 3.558}, "sites": [["Nb", "3j", 0.0149, 0.4648, 0], ["Nb", "3j", 0.2127, 0.677, 0], ["Nb", "3j", 0.3634, 0.3422, 0], ["Nb", "3j", 0.406, 0.163, 0], ["Nb", "3j", 0.5792, 0.3788, 0], ["Nb", "3k", 0.0052, 0.3088, 0.5], ["Nb", "3k", 0.0453, 0.133, 0.5], ["Nb", "3k", 0.1314, 0.7801, 0.5], ["Nb", "3k", 0.2611, 0.1727, 0.5], ["Pd", "3k", 0.1751, 0.5187, 0.5], ["As", "1a", 0, 0, 0], ["As", "1d", "1/3", "2/3", 0.5], ["As", "1f", "2/3", "1/3", 0.5], ["As", "3j", 0.0434, 0.8234, 0], ["As", "3j", 0.1355, 0.396, 0], ["As", "3j", 0.2186, 0.0413, 0], ["As", "3k", 0.0719, 0.5991, 0.5], ["As", "3k", 0.4476, 0.2941, 0.5], ["As", "3k", 0.4901, 0.1145, 0.5]]}}, "values": {"formation_energy_eV_per_atom": -0.685, "energy_above_hull_meV_per_atom": 36, "cohesive_energy_eV_per_atom": 5.51, "band_gap_eV": 0.0, "states_at_fermi_level_per_eV_per_atom": 0.43, "unenhanced_sommerfeld_coefficient_mJ_per_K2_per_mol_of_atoms": 1.01, "density_g_per_cm3": 8.45, "volume_Å3_per_atom": 16.95, "magnetic_order": "none", "dimensions_of_bonding": 3, "is_polar": false, "nearest_neighbours_Å": {"Pd–As": 2.49, "Nb–As": 2.61}, "neighbours": {"Nb1": "5 As (2 at 2.61, 2 at 2.63 and 1 at 2.78 Å), 2 Pd at 2.99 Å and 8 Nb at 3.09 to 3.57 Å", "Nb2": "5 As (2 at 2.66, 2 at 2.80 and 1 at 2.83 Å), 4 Pd at 2.96 Å and 6 Nb at 3.21 to 3.58 Å", "Nb3, Nb4 and Nb9": "5 As at 2.64 to 2.74 Å and 10 Nb at 3.04 to 3.58 Å", "Nb5 and Nb7": "6 As at 2.63 to 2.66 Å and 8 Nb at 3.32 to 3.57 Å [NbAs₆ trigonal prism]", "Nb6": "5 As (2 at 2.63, 2 at 2.65 and 1 at 2.74 Å), 9 Nb at 3.04 to 3.57 Å and 1 Pd at 3.19 Å", "Nb8": "5 As (2 at 2.61, 2 at 2.64 and 1 at 2.65 Å), 9 Nb at 3.05 to 3.57 Å and 1 Pd at 3.17 Å", "Pd": "4 As (2 at 2.49, 1 at 2.53 and 1 at 2.76 Å) and 8 Nb at 2.96 to 3.19 Å [PdAs₄ tetrahedron, uneven bonds, angles 92 to 121°]", "As1 and As3": "6 Nb at 2.65 to 2.66 Å", "As2": "3 Pd at 2.53 Å and 6 Nb at 2.80 Å", "As4, As6, As8 and As9": "7 Nb at 2.63 to 2.74 Å", "As5": "2 Pd at 2.49 Å and 6 Nb at 2.61 to 2.83 Å", "As7": "7 Nb (2 at 2.61, 3 at 2.65 and 2 at 2.66 Å) and 1 Pd at 2.76 Å"}, "shortest_distances_of_other_pairs_Å": {"Pd–Pd": 3.57}, "lowest_mixture_of_other_formulas": [{"formula": "NbAs", "space_group": "I4_1md", "share_of_atoms": 0.647, "formation_energy_eV_per_atom": -0.792, "structure_is_from": "the Materials Project"}, {"formula": "Nb2As", "space_group": "Pnnm", "share_of_atoms": 0.265, "formation_energy_eV_per_atom": -0.64, "structure_is_by_analogy": true}, {"formula": "NbPd2", "space_group": "Immm", "share_of_atoms": 0.088, "formation_energy_eV_per_atom": -0.436, "structure_is_from": "the Materials Project"}], "energy_above_that_mixture_meV_per_atom": 36}, "measured": ["Measured at 295 K: a = 16.696 Å and c = 3.558 Å (Wang and Mar, Inorganic Chemistry, 2001; COD 4320357). The relaxed volume is 0.7% larger. In the measured cell, the relaxed fractional coordinates put every atom within 0.11 Å of its measured place. One As atom's nearest Pd in the measured crystal lies at 2.66 Å, and in the relaxed one those two lie 2.76 Å apart. Either the calculation or the measurement may be at fault, since published coordinates are often much less sure than the cell.", "Measured: volume 16.84 Å³/atom (295 K, diffraction)."], "notes_on_the_results": {"notes": ["Through its 5 to 6 As, each Nb shares faces with 0 to 2 Nb, edges with 6 to 10 Nb and 0 to 4 Pd, and corners with 10 to 16 Nb (Nb–As–Nb 116 to 144°) and 0 to 3 Pd. Through its 4 As, Pd shares edges with 8 Nb, and corners with 9 Nb and 4 Pd (Pd–As–Pd 92 to 120°).", "The relaxed crystal is itself among the listed phases, one from the Materials Project, and the Materials Project or the COD lists a sample in its space group.", "No lower state came from starting with parallel or opposed spins."]}, "run_times": {"relaxation_and_ground_state": ["The learned potential PET-MAD, first guess at the structure, which DFT may not use (51 atoms): 10 s on 4 vCPUs (Intel Xeon).", "r²SCAN single point, 10 runs: from 56 s (51 atoms, 28 k-points, spin-polarised) to 11 min (102 atoms, 80 k-points, spin-polarised, light settings) on 16 vCPUs, summing to 29 min.", "r²SCAN single point (102 atoms, 80 k-points, spin-polarised, light settings): 6.7 min on 32 vCPUs (AMD EPYC).", "r²SCAN relaxation (51 atoms, 99 k-points, 8 steps): 2.6 min on 16 vCPUs (AMD EPYC).", "r²SCAN single point with band energies (51 atoms, 99 k-points, bands at 52 k-points): 2.0 min on 16 vCPUs (Intel Xeon).", "Together these used 13 vCPU-hours."]}}